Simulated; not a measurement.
{"film": "amorphous MgAl₂O₄", "guest": "W", "charge": "0", "method": "Plane-wave PAW DFT in our DFT code, at Γ, in fixed periodic cells with one added atom of the guest. Many starts were proposed by a learned potential, and r²SCAN found every structure here, with a cutoff of 330 eV, coarse grids and a held total spin. Energies are single points at those structures, with a free spin and the program's search for lower electronic states, in r²SCAN, r²SCAN+rVV10 and PBEsol at 570 eV, and in HSE06 and DD-PBE0 at 510 eV. (The cutoffs are smooth, and the program's warnings quote their upper ends, 10% higher.) Another method may prefer another site, spin or path than r²SCAN's. DD-PBE0 is PBE0 with 1/ε∞ of exact exchange, here 0.36. A full shell with a wide gap was tested for a magnetic state only in r²SCAN. There is no spin–orbit coupling, and no thermal or zero-point term. A cell's highest filled and lowest empty Kohn–Sham levels are given where they lie at the guest, shifted for its images, which can put them outside the gap.", "cells": "The film is modelled by 6 periodic cells, with no surface, which were chosen from 8 for a low energy and a wide gap. First the learned potential PET-MAD-S 1.6 quenched them from the melt at a median rate of about 60 K/ps, with springs to keep hot anions from pairing. r²SCAN, in an earlier build of our DFT code, then aged each by keeping whichever of over 100 local disturbances lowered it, and r²SCAN+rVV10 relaxed it to zero stress. This record uses 2 of them.", "check_against_measurements": "This film and charge haven't been checked. In the method's main check, which it missed, singly charged ions' barriers in SiO₂ and As₂Se₃ were about a quarter too low. Six looser comparisons were from 56% too low to 31% too high, and four disputed or doubtful measurements were missed by factors of 2 to 9.", "known_errors": "Cells' barriers scatter by a median 21% of their mean. A missed chain leaves a barrier too high, and a missed site too low. Searched twice as hard from another seed, 11 barriers under 2.8 eV moved by a mean of 7% (37% at worst). Higher ones are usually too high: 11 moved by a mean of 12% (39% at worst), mostly downwards. The RPA, at r²SCAN's structures, differed from 113 full shells' barriers by a mean of 4%, and VASP's r²SCAN from 14 barriers by 1%. In cells four times as large, 9 barriers at charge +1 moved by a mean of 1.4%, and 3 other saddles weren't found again. Real films have rarer and deeper traps, and other defects, than a few small cells do.", "film_alone": {"atoms_in_a_cell": {"Al": 30, "Mg": 15, "O": 60}, "density_g_per_cm3": 3.11, "r²SCAN_permittivity_at_Γ_as_a_median_of_three_cells": {"static": 8.49, "optical": 2.79}, "gap_at_Γ_eV": {"r²SCAN": 4.29, "r²SCAN+rVV10": 4.22, "PBEsol": 3.54, "HSE06": 5.33, "DD-PBE0": 7.17}}, "definitions": "A cell's barrier is the highest top on the lowest chain of hops found that takes the guest from its lowest site to a site at least 10 Å away, and counts from the lowest site. The search, in r²SCAN, pulled the guest from the low sites in many directions, ran elastic bands between some of them, converged the saddles that mattered, and relaxed to both sides of each. The other methods were run only at the first site and r²SCAN's one or two highest tops, so they can miss their own highest. It's that atom's own barrier, with no field and no other defect. The charge is the whole cell's, and the barrier has no correction for its images. The film's strain energy is that of its atoms as they stand, with the guest taken away, over the untouched film. Its lasting change compares the last site with the first, each emptied and relaxed. Two of the film's atoms count as bonded up to 0.33 Å over their covalent radii's sum, unless both are Si, Ge, B or P and they share two or more N, O or C neighbours. A bond is listed as broken or made only if their distance also changes by over 0.5 Å, and a metal's contacts with metals, Si or Ge aren't listed.", "this_charge's_mean_energy_over_the_stablest_at_mid-gap_eV": {"r²SCAN": 2.27, "HSE06": 3.57}, "mean_barrier_eV": {"r²SCAN": 3.64, "r²SCAN+rVV10": 3.66, "PBEsol": 3.57, "HSE06": 3.59, "DD-PBE0": 3.56}, "methods_spread_percent_of_r²SCAN's": 3, "methods_agree_on_the_cells'_order": true, "rates": {"about": "log₁₀ of the rate a second of such a move, from each method's mean barrier, with an assumed prefactor of 10¹³ a second, no field, and the film and the charge unchanged. An error of 0.2 eV is 1.5 powers of ten at 400 °C.", "100 °C": {"r²SCAN": -36.2, "r²SCAN+rVV10": -36.4, "PBEsol": -35.2, "HSE06": -35.5, "DD-PBE0": -35.1, "r²SCAN's_slowest_and_fastest_cells": [-44.1, -28.3]}, "400 °C": {"r²SCAN": -14.3, "r²SCAN+rVV10": -14.4, "PBEsol": -13.7, "HSE06": -13.9, "DD-PBE0": -13.7, "r²SCAN's_slowest_and_fastest_cells": [-18.6, -9.9]}}, "by_cell": {"cell 1": {"search": "873 pulls and 36 bands met 504 sites and 75 converged saddles, in 43,633 force calls, of which the last 5,235 gained little or nothing. It had gone on from a lower site that was found after it first ended.", "barrier_eV": {"r²SCAN": 4.23, "r²SCAN+rVV10": 4.27, "PBEsol": 4.1, "HSE06": 4.03, "DD-PBE0": 3.92}, "r²SCAN": {"lowest_site": {"film's_bonds_changed": {"broken": {"Al–O": 4, "Mg–O": 7}, "made": {"Al–O": 6, "Mg–O": 10}}, "neighbours_Å": "O 2.04, O 2.10, O 2.13, O 2.40, Al 2.60, O 2.81", "guest's_Bader_charge_e": 0.02, "cell's_moment_μB": 2.0, "guest's_Hirshfeld_moment_μB": 1.5, "highest_filled_level": {"over_the_film's_valence_edge_eV": 2.92, "share_on_the_guest": 0.44}, "film's_strain_energy_eV": 6.86, "atoms_within_3.6_Å_of_the_guest_xyz": "O 1.73 -0.86 0.66; O -1.51 1.43 0.28; O -1.36 -0.55 -1.54; O -0.32 0.37 2.36; Al 1.07 1.40 -1.92; Al 2.10 -1.11 -1.32; Al -0.29 2.72 0.19; O -0.40 -2.78 0.20; Mg -2.19 -1.85 -0.27; Al -1.98 0.87 1.95; Al 1.27 -2.63 0.87; O -2.88 -0.63 1.27; Al -0.53 -0.83 -3.07; O -0.22 2.78 -1.64; Mg 3.08 0.73 0.72; O 2.83 0.73 -1.42; O 0.05 0.91 -3.43; O 0.80 3.10 1.54; Mg 1.02 1.70 2.95; O 1.96 -2.90 -0.79"}, "highest_top": {"distance_from_the_lowest_site_Å": 5.8, "film's_bonds_changed_since_then": {"broken": {"Al–O": 2, "Mg–O": 2}, "made": {"Al–O": 3}}, "neighbours_Å": "O 2.10, O 2.12, O 2.29, O 2.44, Al 2.51, Al 2.52, Al 2.53, O 2.54, Mg 3.43", "guest's_Bader_charge_e": -0.05, "cell's_moment_μB": 2.0, "guest's_Hirshfeld_moment_μB": 1.41, "highest_filled_level": {"over_the_film's_valence_edge_eV": 3.36, "share_on_the_guest": 0.56}, "film's_strain_energy_eV": 5.66, "atoms_within_3.6_Å_of_the_guest_xyz": "O -1.29 0.30 1.63; O -0.07 2.09 0.35; O 1.40 -1.67 -0.69; O -2.04 0.46 -1.26; Al 2.14 -0.96 0.88; Al 1.48 1.63 1.22; Al -1.11 -0.93 -2.08; O -1.19 -2.14 -0.70; Al -2.74 0.32 0.51; O 0.96 -2.11 1.70; Al 0.14 -2.95 0.24; Mg -1.56 2.49 -0.82; O 0.45 -0.78 -2.93; Al -1.08 2.18 1.97; O 2.96 0.74 0.75; O 0.62 1.80 2.81; Mg 2.66 1.70 -1.33; Mg -0.34 0.11 3.46; Al 2.22 -1.36 -2.33"}, "hops": [{"top_eV": 3.16, "top_is": "the highest point of a pull or a band, as no saddle converged", "neighbours_at_the_top_Å": "O 2.07, O 2.10, O 2.29, O 2.60, Mg 2.60, Mg 2.85", "next_site_eV": 2.34, "neighbours_there_Å": "O 2.04, O 2.04, O 2.11, O 2.43, Mg 2.72", "guest_moves_Å": 3.8, "film's_largest_move_Å": 1.4}, {"top_eV": 3.96, "top_is": "the highest point of a pull or a band, as no saddle converged", "neighbours_at_the_top_Å": "O 2.04, O 2.27, O 2.33, O 2.41, Al 2.51, Al 2.54, Al 2.60, O 2.80, O 2.83, Mg 3.34", "next_site_eV": 2.72, "neighbours_there_Å": "O 2.04, O 2.17, O 2.25, O 2.36, O 2.48, Al 2.50, Al 2.64, Mg 2.88", "guest_moves_Å": 1.5, "film's_largest_move_Å": 1.1, "lesser_sites_passed": 1}, {"top_eV": 4.23, "neighbours_at_the_top_Å": "O 2.10, O 2.12, O 2.29, O 2.44, Al 2.51, Al 2.52, Al 2.53, O 2.54, Mg 3.43", "next_site_eV": 2.93, "neighbours_there_Å": "O 2.04, O 2.08, O 2.21, O 2.27, Mg 2.60", "guest_moves_Å": 2.5, "film's_largest_move_Å": 1.7, "lesser_sites_passed": 2}, {"top_eV": 3.45, "neighbours_at_the_top_Å": "O 2.04, O 2.11, O 2.16, O 2.27, Mg 3.29", "next_site_eV": 1.6, "neighbours_there_Å": "O 2.05, O 2.10, O 2.25, O 2.27, Al 2.52, Al 2.55", "guest_moves_Å": 0.4, "film's_largest_move_Å": 2.1, "lesser_sites_passed": 1}, {"top_eV": 2.02, "neighbours_at_the_top_Å": "O 1.98, O 2.06, O 2.28, Al 2.54, Al 2.61, O 2.77", "next_site_eV": 1.53, "neighbours_there_Å": "O 2.07, O 2.15, O 2.20, O 2.38, Al 2.57, Al 2.58, O 2.79", "guest_moves_Å": 1.0, "film's_largest_move_Å": 0.6}, {"top_eV": 3.48, "neighbours_at_the_top_Å": "O 2.09, O 2.12, O 2.22, Al 2.55, O 2.78, O 2.86", "next_site_eV": 3.32, "neighbours_there_Å": "O 2.07, O 2.12, O 2.22, O 2.23, Al 2.42", "guest_moves_Å": 1.6, "film's_largest_move_Å": 0.7, "lesser_sites_passed": 1}], "film's_bonds_changed_at_the_end": {"broken": {"Al–O": 2, "Mg–O": 6}, "made": {"Al–O": 5, "Mg–O": 6}}, "lasting_change_in_the_film_eV": 0.63}}, "cell 2": {"search": "12 paths that a learned potential proposed, 348 pulls and 22 bands met 212 sites and 58 converged saddles, in 18,482 force calls, of which the last 3,105 gained little or nothing.", "barrier_eV": {"r²SCAN": 3.06, "r²SCAN+rVV10": 3.05, "PBEsol": 3.03, "HSE06": 3.15, "DD-PBE0": 3.2}, "r²SCAN": {"lowest_site": {"film's_bonds_changed": {"broken": {"Mg–O": 1}, "made": {"Mg–O": 2}}, "neighbours_Å": "O 2.05, O 2.08, O 2.14, O 2.33, Al 2.51", "guest's_Bader_charge_e": 0.03, "cell's_moment_μB": 2.0, "guest's_Hirshfeld_moment_μB": 1.53, "highest_filled_level": {"over_the_film's_valence_edge_eV": 3.06, "share_on_the_guest": 0.54}, "film's_strain_energy_eV": 4.08, "atoms_within_3.6_Å_of_the_guest_xyz": "O -1.60 0.61 1.12; O -0.96 0.38 -1.81; O 1.11 -1.01 -1.52; O 0.90 0.88 1.96; Al 0.81 -2.37 -0.10; Al -0.52 1.92 1.73; Al -0.69 -1.45 -2.23; Mg 2.34 0.61 -1.53; Al 0.71 -0.73 2.72; Mg -2.87 0.35 -1.39; Al -0.17 1.50 -2.93; O -0.44 -3.04 -1.37; O -0.58 3.25 0.68; O -1.01 -1.43 2.88; O -2.58 -2.24 0.60; Mg 2.89 1.15 1.68; O 3.53 0.14 0.15; Al -2.19 0.07 2.80; Al -1.39 -2.77 1.75"}, "highest_top": {"distance_from_the_lowest_site_Å": 8.3, "film's_bonds_changed_since_then": {"broken": {"Al–O": 1, "Mg–O": 6}, "made": {"Mg–O": 2}}, "neighbours_Å": "O 1.88, O 2.00, Mg 2.62, Mg 2.67, O 2.73, O 2.80, Mg 2.95", "guest's_Bader_charge_e": -0.01, "cell's_moment_μB": 2.0, "guest's_Hirshfeld_moment_μB": 1.42, "highest_filled_level": {"over_the_film's_valence_edge_eV": 3.45, "share_on_the_guest": 0.58}, "lowest_empty_level": {"over_the_film's_valence_edge_eV": 4.54, "share_on_the_guest": 0.62}, "film's_strain_energy_eV": 4.04, "atoms_within_3.6_Å_of_the_guest_xyz": "O -1.69 0.32 0.78; O 1.85 -0.75 -0.21; Mg 0.80 0.70 2.40; Al 1.53 -0.56 -2.10; Mg -0.42 -2.61 -0.35; O 0.19 -1.77 -2.08; O -1.04 2.50 -0.71; Mg 0.91 2.49 -1.28; Al -2.53 1.66 -0.19; O 2.50 1.18 1.41; Al -2.10 -0.79 2.17; Al 3.16 0.69 -0.12; O 2.50 1.15 -1.71; O -1.28 -2.41 1.83; O 1.23 -3.12 0.73; O -1.02 0.37 3.32"}, "hops": [{"top_eV": 2.61, "neighbours_at_the_top_Å": "O 2.20, O 2.21, O 2.36, Al 2.37, O 2.39, Al 2.45, O 2.66", "next_site_eV": 1.56, "neighbours_there_Å": "O 1.91, O 2.06, O 2.49, Mg 2.69, Al 2.80", "guest_moves_Å": 3.6, "film's_largest_move_Å": 0.9, "lesser_sites_passed": 2}, {"top_eV": 2.87, "neighbours_at_the_top_Å": "O 2.00, O 2.16, O 2.32, Al 2.58, O 2.60, O 2.75", "next_site_eV": 1.88, "neighbours_there_Å": "O 2.14, O 2.22, O 2.24, O 2.36, O 2.44, Al 2.44, Al 2.54", "guest_moves_Å": 1.8, "film's_largest_move_Å": 2.4, "lesser_sites_passed": 1}, {"top_eV": 3.06, "neighbours_at_the_top_Å": "O 1.88, O 2.00, Mg 2.62, Mg 2.67, O 2.73, O 2.80, Mg 2.95", "next_site_eV": 1.92, "neighbours_there_Å": "O 2.08, O 2.19, O 2.21, O 2.22, O 2.29, Mg 2.67, Mg 2.71", "guest_moves_Å": 4.7, "film's_largest_move_Å": 2.4, "lesser_sites_passed": 7}, {"top_eV": 2.95, "neighbours_at_the_top_Å": "O 1.98, O 2.11, O 2.19, Al 2.41, Mg 2.62, O 2.66, Al 2.68", "next_site_eV": 0.22, "neighbours_there_Å": "O 1.99, O 2.22, O 2.27, O 2.48, O 2.58, Al 2.59, Mg 2.85", "guest_moves_Å": 2.1, "film's_largest_move_Å": 3.2, "lesser_sites_passed": 5}, {"top_eV": 1.66, "neighbours_at_the_top_Å": "O 1.97, O 2.20, O 2.43, O 2.44, Al 2.64, Mg 2.77", "next_site_eV": 0.39, "neighbours_there_Å": "O 2.03, O 2.13, O 2.19, O 2.34, Al 2.69, O 2.71, Mg 2.75", "guest_moves_Å": 0.3, "film's_largest_move_Å": 2.0}, {"top_eV": 2.38, "top_is": "the highest point of a pull or a band, as no saddle converged", "neighbours_at_the_top_Å": "O 2.09, O 2.09, O 2.09, O 2.35, Mg 3.06", "next_site_eV": 2.02, "neighbours_there_Å": "O 2.05, O 2.07, O 2.16, O 2.22, Mg 2.87", "guest_moves_Å": 1.7, "film's_largest_move_Å": 0.9}], "film's_bonds_changed_at_the_end": {"broken": {"Al–O": 3, "Mg–O": 6}, "made": {"Mg–O": 6}}, "lasting_change_in_the_film_eV": 1.26}}}, "doubts": ["Some of these results are doubtful; see the notes after them."], "notes_on_the_results": {"doubts": ["In cell 2 the guest leaves the film damaged, so a lower way probably exists, which may be a collective one."]}, "run_times": ["further relaxations at one charge, in r²SCAN at the searches' cutoff, in our DFT code, 2 runs (106 atoms): 142 to 156 s each on one H100.", "a stretch of the search for hops, in r²SCAN at the searches' cutoff, in our DFT code, 8 runs (106 atoms): 654 to 3,634 s each on one H100.", "searches for saddles and their ends with a learned potential, and not DFT, 6 runs (106 atoms): 314 to 747 s each on one shared H100.", "bands that could complete a lower chain, in r²SCAN at the searches' cutoff, in our DFT code, 4 runs (106 atoms): 109 to 133 s each on one H100.", "relaxations of the film with the guest taken out, in r²SCAN at the searches' cutoff, in our DFT code, 3 runs (105 atoms): 172 to 300 s each on 4 vCPUs (AMD EPYC 9755).", "single points in r²SCAN, with the search for lower states, in our DFT code, 9 runs (105 to 106 atoms): 79 to 749 s each on 8 vCPUs (AMD EPYC 9755).", "single points in r²SCAN, then r²SCAN+rVV10, then PBEsol, with the search for lower states, in our DFT code, 5 runs (106 atoms): 181 to 428 s each on 8 vCPUs (AMD EPYC 9755).", "single points in HSE06, then DD-PBE0, with the search for lower states, in our DFT code, 5 runs (106 atoms): 32 to 72 s each on one H100.", "saddles from proposed paths, in r²SCAN at the searches' cutoff, in our DFT code (106 atoms): 690 s on one H100."]}